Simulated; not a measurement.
{"formula": "CdO", "space_group": "P6_3mc", "property": "Raman spectrum", "method": {"name": "harmonic modes at Γ, from force constants, Born charges and Raman tensors by perturbation theory in r²SCAN, with Placzek's formula for a powder's areas at 532 nm and 300 K, off resonance", "program": "The DFT code, with our own scripts for the modes, their symmetries and their areas", "known_error": "In our tests on 40 insulators, half of 110 measured Raman lines were met within 1.4%, and nine in ten within 7%."}, "notes": ["Strongest means of largest area. Widths aren't calculated, and a narrow line may stand taller.", "Only a few kinds of bond are examined in naming a mode's motion, so it may also stretch others.", "Stability away from Γ wasn't calculated.", "The remaining notes are on the crystal's structure and ground state.", "The gap of an oxide of Zn, Cd, In or tetravalent Sn in r²SCAN is often half the real one."], "caution": "Some of these results are doubtful; see the notes after them.", "values": {"lines_allowed_by_symmetry": 4, "strongest_line_cm-1": null, "strongest_line_percent_of_area": null, "strongest_line_efficiency_1e-9_per_cm_per_sr": null, "total_efficiency_1e-9_per_cm_per_sr": null, "lines": [{"frequency_cm-1": 59, "symmetry": "E2", "area_percent_of_strongest": null, "kinetic_energy_and_motion": "Cd 90%"}, {"frequency_cm-1": 303, "symmetry": "A1", "area_percent_of_strongest": null, "kinetic_energy_and_motion": "O 88%; stretches Cd–O"}, {"frequency_cm-1": 357, "symmetry": "E1", "area_percent_of_strongest": null, "kinetic_energy_and_motion": "O 88%; stretches Cd–O"}, {"frequency_cm-1": 383, "symmetry": "E2", "area_percent_of_strongest": null, "kinetic_energy_and_motion": "O 90%; stretches Cd–O"}], "optical_modes_by_where_symmetry_allows_them": {"Raman": "2E2", "Raman and infrared": "A1 + E1", "neither Raman nor infrared": "2B1"}, "mean_electronic_permittivity": null}, "structure": {"cell": {"a": 3.652, "c": 5.626}, "sites": [["Cd", "2b", "1/3", "2/3", 0], ["O", "2b", "1/3", "2/3", 0.3947]], "relaxed_in": "r²SCAN", "starting_structure": "a calculated one from the Open Quantum Materials Database"}, "ground_state": {"method": "r²SCAN", "program": "dft", "energy_above_hull_meV_per_atom": 78, "magnetic_order": "none"}, "notes_on_the_results": {"notes": ["In r²SCAN the crystal has almost no gap, so any laser would be in resonance.", "In r²SCAN the least direct gap is only 0.18 eV, under our limit of 0.3 eV, below which the response to a field may not be converged.", "In r²SCAN the least direct gap is only 0.18 eV, under our limit of 0.7 eV, below which a response of third order depends strongly on the gap, and may not be converged. So the lines' areas, the permittivity and any longitudinal frequency are unsettled, and nothing that rests on them counts as a value.", "By the unsettled areas, the line of largest area, at 59 cm⁻¹ and of symmetry E2, has an efficiency of 5500 × 10⁻⁹ per cm and steradian, and 51% of the area of all the transverse lines. Together, they have 10798 × 10⁻⁹ per cm and steradian.", "The line at 303 cm⁻¹ is 75% as strong as the strongest, so the calculation's error could make them change places.", "With a least direct gap of only 0.18 eV in r²SCAN, the Raman strengths are rough, and in our test a gap of 1.2 eV gave ZnO the wrong strongest line. They grow fast as a gap narrows, so any error in the gap shows in them, and a laser of 2.33 eV that is near the real gap, or above it, gives other strengths, by resonance.", "Polar modes are given at their transverse frequencies, with only the Raman area that is scattered within about 15 cm⁻¹ of those. Their longitudinal and oblique waves scatter at other frequencies, up to 449 cm⁻¹, and are left out of the lines, the total and the shares.", "The remaining notes are on the crystal's structure and ground state.", "The crystal's relaxation began in space group Cmc2_1 with 4 atoms in the primitive cell, and ended within 0.03 Å of the higher symmetry of space group P6_3mc.", "Started from a learned potential's guess instead, DFT relaxes the crystal into another form, with space group P6_3/mmc and 15.32 Å³ per atom, which is 30 meV per atom lower.", "The crystal lies 78 meV per atom above another structure of this formula, a measured one (COD 9006671) in space group Fm-3m."]}, "run_times": {"this_property": ["r²SCAN DFPT Γ-point phonons with their ground state, 2 runs (4 atoms): 15 s (600 k-points) and 35 s (2,304 k-points) on 16 vCPUs (AMD EPYC).", "r²SCAN DFPT Γ-point phonons, permittivity and Born charges with their ground state (4 atoms, 600 k-points, 2,560-point k-mesh for the density and further k-points of its own for the field's response): 29 s on 16 vCPUs (AMD EPYC).", "r²SCAN DFPT Raman tensors and χ⁽²⁾ with their ground state (4 atoms, 196 k-points, 1,152-point k-mesh for the density and further k-points of its own for the field's response): 6.9 min on 16 vCPUs (AMD EPYC).", "Together these used 2.2 vCPU-hours."]}}